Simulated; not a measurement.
{"title": "On α-cristobalite SiO₂(101) with 4.9 F per nm², In(CH₃)₃ hands one CH₃ to one Si atom, and leaves with one of the surface's halogen atoms", "sort": "barrier of a ligand exchange", "process": "A model of a step in thermal atomic layer etching. Materials and reagents are varied systematically, so this pair needn't be a known or workable etch.", "equation": "F* + In(CH₃)₃ → CH₃* + InF(CH₃)₂", "notation": "A star marks what is bound to the surface. Each gas is the one written molecule, though some would condense or form dimers, as those of Al and Ga do strongly.", "surface": "α-cristobalite SiO₂(101) with 4.9 F per nm². The reacting atom is one of the top Si atoms, chosen for its bonds to F. It starts with 3 O and 1 F as neighbours, of which 1 F is terminal. Only paths that hand the ligand to that atom were searched.", "series": [{"series": "On fluorides and fluorinated surfaces, In(CH₃)₃ hands one CH₃ to a metal atom, and leaves with one of the surface's halogen atoms", "what_changes": "the surface", "here": "α-cristobalite SiO₂(101) with 4.9 F per nm²"}, {"series": "On α-cristobalite SiO₂(101) with 4.9 F per nm², a reagent hands one CH₃ to one Si atom, and leaves with one of the surface's halogen atoms", "what_changes": "the reagent", "here": "In(CH₃)₃"}, {"series": "On α-cristobalite SiO₂(101) with 4.9 F per nm², M(CH₃)₃ hands one CH₃ to one Si atom, and leaves with one of the surface's halogen atoms", "what_changes": "the central atom M", "here": "In"}], "method": {"slab": "The slab was cut from the bulk crystal, with two sheets of tetrahedra. Its lowest layers are held at the bulk's places, and their cut bonds are capped with H. Its top was annealed with the learned potential PET-MAD-S 1.6, and r²SCAN+rVV10 then chose among several forms. For this record DFT relaxed all but the 40 held atoms of the slab's 104 (Si₃₂H₈O₅₆F₈), in a periodic cell of 12.86 by 12.86 Å at 99° (1.63 nm²) that is 25 Å high.", "dft": "Plane-wave PAW DFT, with a cutoff of 570 eV (around which the plane waves fade out), the Γ point alone, Gaussian smearing of 0.02 eV and a dipole correction. Each gas is one molecule in a box, at the same cutoff. Structures were converged on r²SCAN+rVV10's own forces, to 0.03 eV/Å unless a doubt says otherwise, by our optimiser, in which a learned potential only chooses the next point. Each energy is then a single point with a search for lower electronic states, magnetic ones included. The values in HSE06-D3(BJ), rev-vdW-DF2, RPBE and ωB97M-V are such single points on r²SCAN+rVV10's structures, and not those methods' own minima or saddles. RPBE has no dispersion term, so can put a state that dispersion binds, as it does a large adsorbed molecule, far too high.", "search": "Paths were searched with the potential PET-MAD (PET-MAD-S 1.6, learned from r²SCAN without spin), with D3(BJ) added. From 3 choices of reacting atoms it relaxed 224 poses with the bonds half made, tried to climb from 32 of them to saddles, and drove the bonds from 20 other starts, and found 20 paths, repeats included. 3 of the lowest paths were then tried in DFT. The record gives one that runs downhill from the gas if there is one, and otherwise the lowest, preferring those without side reactions. Each saddle has a negative curvature in DFT, and was followed down on both sides. A lower path, or another reaction altogether, may exist. Any barrier between the gas and the path's start wasn't searched for in DFT. Where a path's products lie above its saddle, it was ranked mostly by their energy in the potential. The potential also searched for deeper bound states, from about 30 starts in which the ligand had already passed. By the potential, none was deep enough for its rise to the products to exceed the path's largest.", "zero_point_terms": "They are harmonic, from the vibrations of 18 atoms at and around the reacting bonds, with all the others held.", "warnings": "The optimiser's points go through the program's interface for dynamics, which can warn of a trajectory's energy whenever the search jumps to an unrelated structure. A real change of electronic state at a given structure shows against its single point, and is then listed as a doubt."}, "known_errors": ["This sort missed our check against the temperatures at which chlorosilanes begin to exchange Cl for F on fluoride powders, which tests only an order. Over 14 cases, the path's highest point over the free reagent in r²SCAN+rVV10 put 16 of 22 like pairs (73%) in the measured order, where the mark was 75% and chance gives 50%. No other reagent or sort of surface was tested. Si(CH₃)₄, which doesn't react, lay above SiCl₄ on 5 of the 5 fluorides that have both values, where the mark was 5 of 6. No single step's measured barrier was found.", "A search with twice the effort and another seed led DFT to a highest saddle or a product over 0.1 eV lower in 8 of 28 repeated cases (by up to 1.19 eV), and to another sort of outcome in 3. On bare oxides alone, it found a lower one in 4 of 7. A finer k-mesh changed 14 cases' energies by 0.003 eV on average (0.4% of their mean size), and by at most 0.01.", "Molecules and crystals passed our check of the changes between like cases, against measured or tabulated enthalpies, which include the vibrations that these energies lack. r²SCAN+rVV10's mean errors, with their shares of the enthalpies' mean size, were 0.17 eV (5%) for 19 sublimations of halides, 0.10 eV (9%) for 13 gaseous dimers and adducts, 0.31 eV (33%) for 9 gas reactions that each exchange two to four F for Cl (half of it from InF₃ alone) and 0.33 eV (35%) for 4 reactions that form gaseous acetylacetonates. In the first two groups its values mostly lie above the enthalpies. On r²SCAN+rVV10's structures the four shares were 4, 8, 50 and 52% in HSE06-D3(BJ); 11, 10, 39 and 46% in rev-vdW-DF2; 43, 42, 41 and 53% in RPBE; 4, 5, 35 and 24% in ωB97M-V.", "Energies are electronic ones, extrapolated to no smearing, with no zero-point, thermal or entropy terms and no spin–orbit coupling. They hold for this slab and coverage, and the slab's size wasn't varied for this case."], "reacting_bonds": {"site_and_mechanism": "In goes to a terminal F of the same Si atom", "bonds_to_form": ["C110–Si82", "In105–F102"], "bonds_to_break": ["In105–C110"], "bonds_free_to_break_or_stay": ["F102–Si82"]}, "outcome": "Three saddles were found on the path.", "values": [{"quantity": "barrier", "definition": "The energy of saddle 1 less that of the adsorbed complex. It's the path's largest rise from a minimum to a later saddle. The path itself starts 0.03 eV above the latter, and no barrier between those two was calculated.", "eV": {"r²SCAN+rVV10": 0.86, "HSE06-D3(BJ)": 0.92, "rev-vdW-DF2": 0.85, "RPBE": 1.21, "ωB97M-V": 0.91}, "agreement": "The slab's 4 methods with dispersion span 0.07 eV, or 8% of r²SCAN+rVV10's value.", "zero_point_term_to_add_eV": {"r²SCAN+rVV10": 0.02}}, {"quantity": "saddle's energy from the gas", "definition": "The energy of saddle 1 less that of the reactants apart. It's negative where the saddle lies below the gas's level.", "eV": {"r²SCAN+rVV10": 0.37, "HSE06-D3(BJ)": 0.43, "rev-vdW-DF2": 0.49, "RPBE": 1.48, "ωB97M-V": 0.42}, "agreement": "The slab's 4 methods with dispersion agree on the sign, and span 0.12 eV, or 32% of r²SCAN+rVV10's value. RPBE, without dispersion, has the same sign as r²SCAN+rVV10.", "zero_point_term_to_add_eV": {"r²SCAN+rVV10": 0.06}}, {"quantity": "reverse barrier", "definition": "The energy of saddle 1 less that of the path's end. It's the largest such rise on the way back from the path's end.", "eV": {"r²SCAN+rVV10": 1.1, "HSE06-D3(BJ)": 1.11, "rev-vdW-DF2": 1.14, "RPBE": 1.39, "ωB97M-V": 1.1}, "agreement": "The slab's 4 methods with dispersion span 0.04 eV, or 4% of r²SCAN+rVV10's value.", "zero_point_term_to_add_eV": {"r²SCAN+rVV10": 0.0}}, {"quantity": "largest rise", "definition": "Each method's own largest rise from one state to a later one, between the reactants and the products, among the states that it calculated. In r²SCAN+rVV10 it's from the adsorbed complex to saddle 1.", "eV": {"r²SCAN+rVV10": 0.86, "HSE06-D3(BJ)": 0.92, "rev-vdW-DF2": 0.85, "RPBE": 1.48, "ωB97M-V": 0.91}, "agreement": "The slab's 4 methods with dispersion span 0.07 eV, or 8% of r²SCAN+rVV10's value.", "zero_point_term_to_add_eV": {"r²SCAN+rVV10": 0.02}}, {"quantity": "adsorption energy", "definition": "The energy of the adsorbed complex less that of the reactants apart. It's negative where the gas binds, before it reacts. Only places near the reacting sites were searched.", "eV": {"r²SCAN+rVV10": -0.49, "HSE06-D3(BJ)": -0.49, "rev-vdW-DF2": -0.36, "RPBE": 0.27, "ωB97M-V": -0.49}, "agreement": "The slab's 4 methods with dispersion agree on the sign, and span 0.13 eV, or 27% of r²SCAN+rVV10's value. RPBE, without dispersion, has the opposite sign to r²SCAN+rVV10.", "zero_point_term_to_add_eV": {"r²SCAN+rVV10": 0.03}}, {"quantity": "reaction energy", "definition": "The energy of the products apart less that of the reactants apart. It's negative where the step releases energy. The surface after was relaxed from this path's end, and may not be in its lowest form.", "eV": {"r²SCAN+rVV10": 0.05, "HSE06-D3(BJ)": 0.05, "rev-vdW-DF2": -0.05, "RPBE": 0.01, "ωB97M-V": 0.09}, "agreement": "The slab's 4 methods with dispersion disagree on the sign, and span 0.14 eV.", "zero_point_term_to_add_eV": {"r²SCAN+rVV10": 0.03}}, {"quantity": "reaction energy before anything leaves", "definition": "The energy of the path's end less that of the reactants apart.", "eV": {"r²SCAN+rVV10": -0.74, "HSE06-D3(BJ)": -0.69, "rev-vdW-DF2": -0.65, "RPBE": 0.09, "ωB97M-V": -0.67}, "agreement": "The slab's 4 methods with dispersion agree on the sign, and span 0.09 eV, or 12% of r²SCAN+rVV10's value. RPBE, without dispersion, has the opposite sign to r²SCAN+rVV10.", "zero_point_term_to_add_eV": {"r²SCAN+rVV10": 0.06}}, {"quantity": "desorption energy of what leaves", "definition": "The energy of the products apart less that of the path's end. It includes the surface's relaxation afterwards, and no barrier to it was searched for.", "eV": {"r²SCAN+rVV10": 0.79, "HSE06-D3(BJ)": 0.74, "rev-vdW-DF2": 0.6, "RPBE": -0.07, "ωB97M-V": 0.76}, "agreement": "The slab's 4 methods with dispersion agree on the sign, and span 0.19 eV, or 24% of r²SCAN+rVV10's value. RPBE, without dispersion, has the opposite sign to r²SCAN+rVV10.", "zero_point_term_to_add_eV": {"r²SCAN+rVV10": -0.03}}], "rate_constants": {"about": "log₁₀ of rates in s⁻¹ over one saddle at one site, by harmonic transition-state theory. Each takes its method's energies, and r²SCAN+rVV10's quantum vibrations of the atoms that the zero-point terms cover, with those under 50 cm⁻¹ raised to that. The spread is that of the methods with dispersion. It isn't the whole error, since tunnelling, other paths, anharmonic motion and the other atoms' entropy are left out. None is given where a barrier is too low for the theory, or from a molecule that the method binds by under 3kT. They haven't been checked against measurements, and aren't rates of growth or etching.", "tables": [{"of": "From the gas over saddle 1. It's for a free site and an ideal gas at 1 Torr, and holds while adsorbed molecules mostly desorb again. None is given where they would mostly fill the site.", "rates": [{"celsius": 150, "log10_per_second": {"r²SCAN+rVV10": -6.1, "HSE06-D3(BJ)": -6.9, "rev-vdW-DF2": -7.7, "RPBE": -19.4, "ωB97M-V": -6.8}, "spread_in_decades": 1.6}, {"celsius": 250, "log10_per_second": {"r²SCAN+rVV10": -5.1, "HSE06-D3(BJ)": -5.7, "rev-vdW-DF2": -6.4, "RPBE": -15.9, "ωB97M-V": -5.7}, "spread_in_decades": 1.3}, {"celsius": 350, "log10_per_second": {"r²SCAN+rVV10": -4.4, "HSE06-D3(BJ)": -4.9, "rev-vdW-DF2": -5.4, "RPBE": -13.4, "ωB97M-V": -4.9}, "spread_in_decades": 1.0}]}, {"of": "From the adsorbed complex over saddle 1. The molecule can desorb instead, so this doesn't rank gases by how readily they react.", "rates": [{"celsius": 150, "log10_per_second": {"r²SCAN+rVV10": 0.6, "HSE06-D3(BJ)": -0.1, "rev-vdW-DF2": 0.7, "RPBE": null, "ωB97M-V": 0.0}, "spread_in_decades": 0.8}, {"celsius": 250, "log10_per_second": {"r²SCAN+rVV10": 2.6, "HSE06-D3(BJ)": 2.0, "rev-vdW-DF2": 2.6, "RPBE": null, "ωB97M-V": 2.1}, "spread_in_decades": 0.6}, {"celsius": 350, "log10_per_second": {"r²SCAN+rVV10": 3.9, "HSE06-D3(BJ)": 3.4, "rev-vdW-DF2": 3.9, "RPBE": null, "ωB97M-V": 3.5}, "spread_in_decades": 0.5}]}, {"of": "Backwards from the path's end over saddle 1. The molecule can desorb instead, so this doesn't rank gases by how readily they react.", "rates": [{"celsius": 150, "log10_per_second": {"r²SCAN+rVV10": -2.0, "HSE06-D3(BJ)": -2.2, "rev-vdW-DF2": -2.5, "RPBE": null, "ωB97M-V": -1.9}, "spread_in_decades": 0.6}, {"celsius": 250, "log10_per_second": {"r²SCAN+rVV10": 0.4, "HSE06-D3(BJ)": 0.3, "rev-vdW-DF2": 0.1, "RPBE": null, "ωB97M-V": 0.5}, "spread_in_decades": 0.4}, {"celsius": 350, "log10_per_second": {"r²SCAN+rVV10": 2.1, "HSE06-D3(BJ)": 2.0, "rev-vdW-DF2": 1.8, "RPBE": null, "ωB97M-V": 2.2}, "spread_in_decades": 0.4}]}]}, "states": {"about": "All of these are r²SCAN+rVV10's, unless a key names another method. An atom's number is its place in the cell, and a bonded neighbour is any atom within about 1.3 times the sum of the covalent radii, which at a saddle can be a mere contact. Energies count from the surface before the step, with any arriving gas far away. An imaginary wavenumber is from DFT's curvature along a direction that the optimiser's model gave, so its size is a lower limit. Stiff vibrations are the harmonic ones above 1300 cm⁻¹, of the atoms around the reacting bonds alone. A slab's gap and edges are those of the whole thin slab at its k-points, surface states and underside included, so they aren't the material's own. Where a molecule has no bound empty level, its LUMO is a state of its box. The dipole is the whole cell's, and is positive where its positive end is on top.", "in_order": [{"state": "the surface before the step", "is": "a minimum", "lengths_Å": {"F102–Si82": 1.57}, "bonded_neighbours_Å": {"Si82": "F102 1.57, O86 1.61, O80 1.61, O58 1.62", "F102": "Si82 1.57"}, "bader_charges_e": {"Si82": 3.37, "F102": -0.86}, "gap_eV": {"r²SCAN+rVV10": 7.07, "HSE06-D3(BJ)": 8.23}, "band_edges_from_the_vacuum_eV": {"r²SCAN+rVV10": {"highest_filled": -9.39, "lowest_empty": -2.32}, "HSE06-D3(BJ)": {"highest_filled": -10.29, "lowest_empty": -2.06}}, "dipole_e_Å": -1.07}, {"state": "the arriving gas", "is": "a molecule of InC₃H₉", "lengths_Å": {"In105–C110": 2.17}, "bonded_neighbours_Å": {"In105": "C106 2.17, C110 2.17, C114 2.17", "C110": "H113 1.09, H112 1.09, H111 1.09, In105 2.17"}, "bader_charges_e": {"In105": 1.23, "C110": -0.38}, "homo_lumo_gap_eV": {"r²SCAN+rVV10": 4.75, "HSE06-D3(BJ)": 5.39}}, {"state": "the adsorbed complex", "is": "a minimum off the path, the lowest that was found with the gas whole, which may lie at another site", "energy_eV": -0.49, "lengths_Å": {"In105–C110": 2.18, "In105–F102": 2.7, "In105–Si82": 3.76}, "bonded_neighbours_Å": {"Si82": "F102 1.58, O86 1.60, O80 1.61, O58 1.61", "F102": "Si82 1.58", "In105": "C106 2.16, C110 2.18, C114 2.18", "C110": "H111 1.09, H113 1.09, H112 1.09, In105 2.18"}, "bader_charges_e": {"Si82": 3.37, "F102": -0.87, "In105": 1.27, "C110": -0.38, "sum over the atoms from the gas": 0.03}, "gap_eV": {"r²SCAN+rVV10": 3.84, "HSE06-D3(BJ)": 4.65}, "dipole_e_Å": -1.06}, {"state": "the path's start", "is": "a minimum", "energy_eV": -0.46, "lengths_Å": {"C110–Si82": 3.62, "In105–F102": 3.58, "In105–C110": 2.18, "F102–Si82": 1.57}}, {"state": "saddle 1", "is": "a saddle", "energy_eV": 0.37, "lengths_Å": {"C110–Si82": 2.35, "In105–F102": 3.28, "In105–C110": 2.32, "F102–Si82": 1.6}, "angles_deg": {"In105–C110–Si82": 82, "F102–Si82–C110": 81, "C110–In105–F102": 53, "Si82–F102–In105": 68}, "imaginary_wavenumber_per_cm": 183, "bonded_neighbours_Å": {"Si82": "F102 1.60, O80 1.63, O86 1.68, O58 1.69, C110 2.35", "F102": "Si82 1.60", "In105": "C114 2.14, C106 2.14, C110 2.32, O86 2.41", "C110": "H113 1.09, H112 1.09, H111 1.11, In105 2.32, Si82 2.35"}, "bader_charges_e": {"Si82": 3.31, "F102": -0.88, "In105": 1.33, "C110": -0.57}, "gap_eV": {"r²SCAN+rVV10": 5.02, "HSE06-D3(BJ)": 5.82}, "dipole_e_Å": -0.49, "other_bonds_since_the_reactants": "O86–In105 formed"}, {"state": "intermediate 1", "is": "a minimum", "energy_eV": -0.07, "lengths_Å": {"C110–Si82": 1.89, "In105–F102": 4.9, "In105–C110": 2.85, "F102–Si82": 1.67}, "other_bonds_since_the_reactants": "O86–In105 formed"}, {"state": "saddle 2", "is": "a saddle", "energy_eV": 0.24, "lengths_Å": {"C110–Si82": 1.93, "In105–F102": 3.13, "In105–C110": 2.89, "F102–Si82": 1.68}, "angles_deg": {"In105–C110–Si82": 80, "F102–Si82–C110": 86, "C110–In105–F102": 48, "Si82–F102–In105": 76}, "imaginary_wavenumber_per_cm": 57, "bonded_neighbours_Å": {"Si82": "F102 1.68, O80 1.70, O58 1.71, O86 1.73, C110 1.93", "F102": "Si82 1.68", "In105": "C106 2.11, C114 2.12, O86 2.32", "C110": "H112 1.09, H113 1.10, H111 1.10, Si82 1.93"}, "bader_charges_e": {"Si82": 3.29, "F102": -0.88, "In105": 1.36, "C110": -0.67}, "gap_eV": {"r²SCAN+rVV10": 5.45, "HSE06-D3(BJ)": 6.42}, "dipole_e_Å": -0.12, "other_bonds_since_the_reactants": "O86–In105 formed"}, {"state": "intermediate 2", "is": "a minimum", "energy_eV": -0.31, "lengths_Å": {"C110–Si82": 1.87, "In105–F102": 2.16, "In105–C110": 3.72, "F102–Si82": 1.9}, "other_bonds_since_the_reactants": "O86–In105 formed"}, {"state": "saddle 3", "is": "a saddle", "energy_eV": -0.26, "lengths_Å": {"C110–Si82": 1.85, "In105–F102": 2.05, "In105–C110": 3.72, "F102–Si82": 2.34}, "angles_deg": {"In105–C110–Si82": 68, "F102–Si82–C110": 75, "C110–In105–F102": 42, "Si82–F102–In105": 105}, "imaginary_wavenumber_per_cm": 50, "bonded_neighbours_Å": {"Si82": "O58 1.64, O80 1.66, O86 1.67, C110 1.85", "F102": "In105 2.05", "In105": "F102 2.05, C106 2.13, C114 2.14", "C110": "H111 1.09, H112 1.09, H113 1.09, Si82 1.85"}, "bader_charges_e": {"Si82": 3.24, "F102": -0.79, "In105": 1.43, "C110": -0.76}, "gap_eV": {"r²SCAN+rVV10": 5.22, "HSE06-D3(BJ)": 6.03}, "dipole_e_Å": -0.36}, {"state": "the path's end", "is": "a minimum", "energy_eV": -0.74, "lengths_Å": {"C110–Si82": 1.83, "In105–F102": 2.02, "In105–C110": 4.93, "F102–Si82": 3.99}, "bonded_neighbours_Å": {"Si82": "O86 1.62, O80 1.63, O58 1.63, C110 1.83", "F102": "In105 2.02", "In105": "F102 2.02, F99 2.51, C106 2.13, C114 2.13", "C110": "H112 1.09, H111 1.09, H113 1.09, Si82 1.83"}, "bader_charges_e": {"Si82": 3.26, "F102": -0.79, "In105": 1.44, "C110": -0.81}, "gap_eV": {"r²SCAN+rVV10": 5.16, "HSE06-D3(BJ)": 5.95}, "dipole_e_Å": -0.29, "other_bonds_since_the_reactants": "F99–In105 formed"}, {"state": "the surface after the step", "is": "a minimum", "lengths_Å": {"C110–Si82": 1.83}, "stiff_vibrations_per_cm": [1441, 1448, 3035, 3117, 3119], "bonded_neighbours_Å": {"Si82": "O86 1.63, O80 1.63, O58 1.64, C110 1.83", "C110": "H111 1.09, H112 1.09, H113 1.09, Si82 1.83"}, "bader_charges_e": {"Si82": 3.26, "C110": -0.81}, "gap_eV": {"r²SCAN+rVV10": 6.92, "HSE06-D3(BJ)": 7.94}, "band_edges_from_the_vacuum_eV": {"r²SCAN+rVV10": {"highest_filled": -8.91, "lowest_empty": -1.99}, "HSE06-D3(BJ)": {"highest_filled": -9.68, "lowest_empty": -1.74}}, "dipole_e_Å": -0.76}, {"state": "the leaving gas", "is": "a molecule of InC₂H₆F", "lengths_Å": {"In105–F102": 1.99}, "bonded_neighbours_Å": {"F102": "In105 1.99", "In105": "F102 1.99, C114 2.13, C106 2.13"}, "bader_charges_e": {"F102": -0.77, "In105": 1.41}, "homo_lumo_gap_eV": {"r²SCAN+rVV10": 5.31, "HSE06-D3(BJ)": 6.0}}]}, "structures": {"about": "Positions in Å of the reacting groups and the atoms that hold them, with the vacuum along +z. The minima and saddles are r²SCAN+rVV10's. The slab is periodic in its plane, so two bonded atoms may be printed a cell apart.", "the path's start": "O58 3.68 1.55 11.71; O80 2.21 3.59 12.38; Si82 3.50 2.73 12.79; O86 4.81 3.68 12.84; F99 8.82 4.71 13.78; F102 3.28 2.10 14.20; In105 5.47 4.51 15.69; C106 6.30 2.50 15.55; H107 5.54 1.73 15.52; H108 6.89 2.45 14.63; H109 6.98 2.31 16.38; C110 3.36 5.01 15.60; H111 3.13 5.79 16.33; H112 3.12 5.41 14.61; H113 2.70 4.15 15.78; C114 6.86 6.16 15.92; H115 7.22 6.48 14.94; H116 6.38 7.02 16.39; H117 7.73 5.86 16.50", "saddle 1": "O58 3.78 1.79 11.62; O80 2.19 3.56 12.41; Si82 3.47 2.74 12.98; O86 4.89 3.64 12.91; F99 8.72 4.70 13.80; F102 3.30 1.47 13.95; In105 5.22 3.75 15.29; C106 6.10 1.82 15.58; H107 5.47 1.04 15.17; H108 7.08 1.79 15.10; H109 6.25 1.64 16.65; C110 2.93 3.87 14.97; H111 2.98 3.81 16.07; H112 2.72 4.92 14.74; H113 2.01 3.30 14.80; C114 5.78 5.75 15.82; H115 6.55 6.12 15.14; H116 4.92 6.42 15.79; H117 6.19 5.74 16.83", "saddle 2": "O58 3.77 1.72 11.72; O80 2.37 3.57 12.35; Si82 3.58 2.67 13.13; O86 4.97 3.68 12.98; F99 8.60 4.65 13.79; F102 4.20 1.38 14.00; In105 5.69 3.87 15.18; C106 6.89 2.14 15.35; H107 6.26 1.28 15.52; H108 7.42 2.02 14.40; H109 7.62 2.26 16.15; C110 2.88 3.29 14.81; H111 3.44 3.05 15.73; H112 2.59 4.34 14.83; H113 1.96 2.71 14.96; C114 5.04 5.79 15.80; H115 5.85 6.50 15.73; H116 4.21 6.11 15.18; H117 4.70 5.71 16.83", "saddle 3": "O58 3.83 1.42 11.98; O80 2.59 3.66 12.17; Si82 3.62 2.67 13.01; O86 4.99 3.62 12.95; F99 8.78 4.70 13.72; F102 5.12 1.58 14.44; In105 6.23 3.09 15.29; C106 8.15 2.19 15.51; H107 8.01 1.27 16.07; H108 8.58 1.94 14.54; H109 8.82 2.86 16.04; C110 2.66 2.35 14.55; H111 3.12 2.79 15.43; H112 1.64 2.74 14.47; H113 2.62 1.27 14.73; C114 5.04 4.73 15.99; H115 5.67 5.61 16.08; H116 4.23 4.94 15.30; H117 4.63 4.50 16.97", "the path's end": "O58 3.70 1.48 11.78; O80 2.26 3.55 12.40; Si82 3.55 2.67 12.88; O86 4.85 3.64 12.83; F99 8.74 4.70 13.75; F102 7.29 2.29 14.22; In105 7.90 3.45 15.76; C106 9.81 2.67 16.28; H107 9.68 1.74 16.84; H108 10.33 2.44 15.35; H109 10.40 3.37 16.87; C110 3.33 2.02 14.58; H111 3.17 2.83 15.29; H112 2.48 1.34 14.64; H113 4.23 1.47 14.88; C114 6.25 4.75 16.11; H115 6.58 5.79 16.13; H116 5.55 4.61 15.29; H117 5.75 4.53 17.05"}, "run_times": ["search for a molecule's low forms with the learned potential OrbMol-v2, 2 runs (10 to 13 atoms): 16 to 18 s each on 8 vCPUs (AMD EPYC).", "search for the step's paths with the learned potential PET-MAD and D3(BJ) (117 atoms): 4,996 s on 16 vCPUs (AMD EPYC).", "r²SCAN+rVV10 relaxation, with the learned potential PET-MAD choosing the steps, 7 runs (104 to 117 atoms): 36 to 252 s each on 16 vCPUs (AMD EPYC, Intel Xeon).", "r²SCAN+rVV10 single point, with a search for lower electronic states, 14 runs (104 to 117 atoms): 45 to 354 s each on 16 vCPUs (AMD EPYC, AMD EPYC 9755, Intel Xeon).", "r²SCAN+rVV10 relaxation of a molecule in the DFT code, with the learned potential PET-MAD choosing the steps, 3 runs (10 to 13 atoms): 26 to 62 s each on 8 vCPUs (AMD EPYC, Intel Xeon).", "r²SCAN+rVV10 single point of a molecule in the DFT code, with a search for lower electronic states, 5 runs (10 to 13 atoms): 39 to 58 s each on 8 vCPUs (AMD EPYC, Intel Xeon).", "r²SCAN+rVV10 search for saddles and their ends in the DFT code, with the learned potential PET-MAD choosing the steps, 2 runs (117 atoms): 512 to 1,102 s each on 16 vCPUs (AMD EPYC, Intel Xeon).", "rev-vdW-DF2 single point of a molecule in the DFT code, with a search for lower electronic states, 4 runs (10 to 13 atoms): 19 to 43 s each on 8 vCPUs (AMD EPYC).", "RPBE single point of a molecule in the DFT code, with a search for lower electronic states, 4 runs (10 to 13 atoms): 10 to 28 s each on 8 vCPUs (AMD EPYC).", "HSE06-D3(BJ) single point of a molecule in the DFT code, with a search for lower electronic states, 3 runs (10 to 13 atoms): 25 to 63 s each on 8 vCPUs (AMD EPYC).", "ωB97M-V single point of a molecule in the DFT code, with a search for lower electronic states, 2 runs (10 to 13 atoms): 60 to 87 s each on 8 vCPUs (AMD EPYC).", "rev-vdW-DF2 single point, with a search for lower electronic states, 3 runs (104 to 107 atoms): 32 to 52 s each on 16 vCPUs (AMD EPYC).", "RPBE single point, with a search for lower electronic states, 3 runs (104 to 107 atoms): 19 to 46 s each on 16 vCPUs (AMD EPYC).", "HSE06-D3(BJ) single point, with a search for lower electronic states, 2 runs (104 to 107 atoms): 16 to 18 s each on one H200.", "ωB97M-V single point, with a search for lower electronic states, 2 runs (104 to 107 atoms): 29 to 31 s each on one H200.", "rev-vdW-DF2 single points on 6 structures in the DFT code, with a search for lower electronic states (117 atoms): 394 s on 16 vCPUs (Intel Xeon 6975P-C).", "RPBE single points on 6 structures in the DFT code, with a search for lower electronic states (117 atoms): 518 s on 16 vCPUs (Intel Xeon).", "HSE06-D3(BJ) single points on 6 structures in the DFT code, with a search for lower electronic states (117 atoms): 111 s on one H100.", "ωB97M-V single points on 6 structures in the DFT code, with a search for lower electronic states (117 atoms): 162 s on one H100.", "r²SCAN+rVV10 force constants by finite differences in the DFT code, 7 runs (104 to 117 atoms): 197 to 2,821 s each on 16 vCPUs (AMD EPYC, Intel Xeon, Intel Xeon Platinum 8488C).", "r²SCAN+rVV10 force constants by finite differences in the DFT code, 2 runs (10 to 13 atoms): 319 to 560 s each on 8 vCPUs (AMD EPYC).", "search for bound states with the learned potential PET-MAD and D3(BJ) (117 atoms): 218 s on 16 vCPUs (Intel Xeon).", "HSE06-D3(BJ) single point, with a search for lower electronic states (104 atoms): 127 s on 16 vCPUs (AMD EPYC).", "ωB97M-V single point, with a search for lower electronic states (104 atoms): 360 s on 16 vCPUs (AMD EPYC).", "search for low forms with the learned potential PET-MAD and D3(BJ) (107 atoms): 985 s on 16 vCPUs (Intel Xeon).", "r²SCAN+rVV10 relaxation of a molecule in the DFT code, with the learned potential OrbMol-v2 choosing the steps, 2 runs (10 to 13 atoms): 21 to 29 s each on 16 vCPUs (AMD EPYC).", "HSE06-D3(BJ) single point of a molecule in the DFT code, with a search for lower electronic states (13 atoms): 15 s on one H200.", "ωB97M-V single point of a molecule in the DFT code, with a search for lower electronic states, 2 runs (10 to 13 atoms): 16 to 29 s each on one H200.", "a run of the DFT code that needed more memory (10 atoms): 86 s on 8 vCPUs (AMD EPYC)."]}